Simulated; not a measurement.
{"formula": "ZrTiAl2", "space_group": "P4/mmm", "property": "orbital make-up of the electronic states", "method": {"name": "r²SCAN, with Löwdin's projections of the states", "program": "our DFT code", "known_error": "In our tests on 61 crystals, our DFT code and VASP agreed within 0.05 eV on a centre and 1 point on a share nine times in ten, but another choice of orbitals often changes a share by 10 to 60% of itself, and typically moves a centre by 0.1 eV, or by 0.3 for an early metal's d and 0.7 for a metal's p."}, "notes": ["Our DFT code projects the states on free atoms' orbitals, made orthogonal by Löwdin's method, and our own script averages over energy, so counts and shares are approximate.", "A shell's centre is the mean energy of the middle 80% of its filled states, over all its element's atoms, and its marks are the means around their 10% and 90% points. Its count includes its share of the bonds, so a formally empty shell has one too.", "Energies are from the Fermi level, and states are counted down to −17 eV. A shell may have gaps between its marks, so its centre is a mean and needn't be a level. Weight in a distant band can pull a mark far out, and the centre too.", "Densities of states are of both spins, and are converged to about 5%, except beside narrow peaks and in dips. Those at the Fermi level are averaged over about 0.1 eV, so beside a steep edge they take in its tail.", "The rest of the states lies in shells that aren't named, such as most elements' outer s, or in no orbital, as between the atoms. Most metals' empty p shells aren't projected on, so their neighbours' counts and shares take in part of that weight."], "caution": "The crystal's structure or ground state is in some doubt; see the notes after the results.", "values": {"filled_shells": {"Zr 4d": {"electrons_per_atom": 3.2, "centre_eV": -1.82, "lower_mark_eV": -4.7, "upper_mark_eV": -0.3}, "Ti 3d": {"electrons_per_atom": 3.0, "centre_eV": -1.36, "lower_mark_eV": -3.9, "upper_mark_eV": -0.2}, "Al 3p": {"electrons_per_atom": 2.3, "centre_eV": -2.81, "lower_mark_eV": -6.2, "upper_mark_eV": -0.8}}, "states_at_the_fermi_level_per_eV_per_atom": 0.78, "mean_states_per_eV_per_atom_in_ranges_from_the_fermi_level": {"−1.5 to 0 eV": 0.75, "−0.3 to 0 eV": 0.87, "0 to 0.3 eV": 0.67, "0 to 1.5 eV": 0.66}, "shares_at_the_fermi_level_percent": {"Ti 3d": 47, "Zr 4d": 31, "Al 3p": 15, "the rest": 8}, "states_at_the_fermi_level_per_eV_per_atom_of_its_element": {"Zr 4d": 0.96, "Ti 3d": 1.46, "Al 3p": 0.24}}, "structure": {"cell": {"a": 2.939, "c": 8.174}, "sites": [["Zr", "1a", 0, 0, 0], ["Ti", "1b", 0, 0, 0.5], ["Al", "2h", 0.5, 0.5, 0.264]], "relaxed_in": "r²SCAN", "starting_structure": "a calculated one from the Alexandria database"}, "ground_state": {"method": "r²SCAN", "program": "our DFT code", "energy_above_hull_meV_per_atom": 58, "magnetic_order": "ferromagnetic", "kind_of_order_is_decided_in_this_method": false}, "notes_on_the_results": {"notes": ["Within 1.5 eV of the Fermi level the density of states, per eV and atom and averaged over about 0.1 eV, is highest (0.99) at the upper end of that range. Within 1.5 eV of the Fermi level it is lowest (0.53) at +0.85 eV.", "The remaining notes are on the crystal's structure and ground state.", "Another structure of this formula, one from Alexandria in space group P4/mmm too but with its atoms arranged differently, lies 28 meV per atom below the crystal.", "The magnetic order is undecided, since the lowest states are too close to rank with confidence. DFT often gives a metal weak moments that the real one lacks, so this one's may not be real."]}, "run_times": {"this_property": ["Our DFT code, r²SCAN single point with density of states (4 atoms, 720 k-points, 3,872-point k-mesh for the density of states, spin-polarised): 58 s on 4 vCPUs (Intel Xeon).", "Our DFT code, r²SCAN single point with density of states (4 atoms, 2,268 k-points, 3,872-point k-mesh for the density of states, spin-polarised): 23 s on 16 vCPUs (AMD EPYC).", "Together these used 10 vCPU-minutes."]}}